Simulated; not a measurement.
{"formula": "Bi2S3", "space_group": "Pnma", "property": "the phonon spectrum, its stability, and the vibrational entropy and zero-point energy", "method": {"name": "harmonic phonons, starting from the crystal as relaxed in r²SCAN+rVV10", "program": "dft", "settings": {"functional": "r2SCAN"}, "run_in": "r²SCAN+rVV10", "as_run": ["Harmonic phonons with r²SCAN+rVV10, by frozen waves at 8 distinct wavevectors, interpolated by phonopy from a superlattice that is at least 7 Å across. The LO–TO splitting is from Born charges and ε∞ found by perturbation theory with r²SCAN."], "by_quantity": ["standard entropy: r²SCAN+rVV10, harmonic, at 298 K", "heat capacity: r²SCAN+rVV10, harmonic, at constant volume, at 298 K", "highest phonon at Γ without LO–TO splitting: r²SCAN+rVV10, harmonic"], "in_general": "Force constants come from frozen waves, after relaxing the crystal again if the functional is another, and the LO–TO splitting from Born charges. Anharmonicity is left out, so a structure that heat keeps stable can have imaginary modes. Soft modes depend strongly on the cell, and therefore on the functional. Nine in ten simple crystals' entropies lie within 6% of measured ones (76 tests; CRC Handbook; Robie and Hemingway, 1995). The DFT code gives the forces and Born charges. Our own scripts find the force constants and frequencies at the calculated wavevectors. phonopy interpolates between them, and the scripts sum over its modes."}, "notes": ["Harmonic phonons with r²SCAN+rVV10, by frozen waves at 8 distinct wavevectors, interpolated by phonopy from a superlattice that is at least 7 Å across. The LO–TO splitting is from Born charges and ε∞ found by perturbation theory with r²SCAN.", "Dispersion: every mode's frequency in cm⁻¹ along three lines from Γ, in the reciprocal axes of the conventional cell, up to the wave that doubles the primitive cell. A point with * is interpolated. At ζ = 0 the modes have the field of a long wave along that line. On a superlattice under 10 Å across, a low mode with * can be off by half or more, as one was in HfVGe."], "caution": "Some of these results are doubtful; see the notes after them.", "values": {"has_no_imaginary_phonon_by_r²SCAN+rVV10": true, "lowest_optical_phonon_at_Γ_(negative_if_imaginary)_by_r²SCAN+rVV10_in_cm⁻¹": 19, "highest_phonon_at_Γ_without_the_LO_shift_by_r²SCAN+rVV10_in_cm⁻¹": 305, "lowest_phonon_among_the_waves_that_double_the_cell_(negative_if_imaginary)_by_r²SCAN+rVV10_in_cm⁻¹": 14, "most_imaginary_phonon_(negative_or_0_if_there_is_none)_by_r²SCAN+rVV10_in_cm⁻¹": 0, "top_of_the_phonon_spectrum_by_r²SCAN+rVV10_in_cm⁻¹": 305, "mean_phonon_frequency_by_r²SCAN+rVV10_in_cm⁻¹": 157, "ratio_of_the_lowest_phonon_gap's_upper_edge_to_its_lower_(1_if_there_is_no_gap)_by_r²SCAN+rVV10": 1, "zero-point_energy_by_r²SCAN+rVV10_in_meV_per_atom": 29.1, "vibrational_entropy_at_298_K_by_r²SCAN+rVV10_in_J/(K·mol_of_atoms)": 38.0, "harmonic_heat_capacity_at_298_K_by_r²SCAN+rVV10_in_J/(K·mol_of_atoms)": 23.5}, "structure": {"cell": {"a": 11.361, "b": 3.987, "c": 11.076}, "sites": [["Bi", "4c", 0.0132, 0.25, 0.1742], ["Bi", "4c", 0.3393, 0.25, 0.9672], ["S", "4c", 0.0491, 0.25, 0.6286], ["S", "4c", 0.2141, 0.25, 0.3067], ["S", "4c", 0.3784, 0.25, 0.5573]], "relaxed_in": "r²SCAN+rVV10", "starting_structure": "a measured one from the Crystallography Open Database"}, "notes_on_the_results": {"notes": ["Stability: no mode is imaginary at the wavevectors that were calculated. Between them the interpolation dips to 11i cm⁻¹ in a few modes, which is probably its own error. Calculated directly at q = (0, 1/8, 0), where it gave 11i, the lowest mode is 13 cm⁻¹. Here q is in the reciprocal axes of the conventional cell.", "At Γ the optical modes are at 19, 29, 33, 34, 36, 42, 45, 46 (×2), 51, 52, 56, 59, 61, 75, 77, 79, 84, 88, 100, 105, 107, 116, 120, 134, 173, 180, 181, 182, 190, 190, 192, 193, 200, 205, 205, 210, 217, 217, 222, 222, 226, 230, 231, 242, 244, 244, 246, 261, 267, 273, 273, 280, 281, 287, 290 and 305 cm⁻¹. That is without the field of a longitudinal wave, which raises no mode above the highest. No mode elsewhere is higher.", "On the zone's boundary, where a wave doubles the cell, the lowest mode at each point is 14 cm⁻¹ at q = (1/2, 0, 0), 25 cm⁻¹ at q = (0, 0, 1/2), 26 cm⁻¹ at q = (1/2, 0, 1/2), 42 cm⁻¹ at q = (0, 1/2, 0), 44 cm⁻¹ at q = (1/2, 1/2, 0), 46 cm⁻¹ at q = (0, 1/2, 1/2) and 47 cm⁻¹ at q = (1/2, 1/2, 1/2). The softest has 84% of its kinetic energy on Bi and 16% on S, and moves the atoms mostly along b. Bi moves furthest.", "The spectrum has no gap wider than 6 cm⁻¹.", "The mean frequency is 157 cm⁻¹. By element it is 74 for Bi and 212 for S. At 298 K the root-mean-square displacement along one axis, averaged over all directions, is 0.147 Å for Bi and 0.122 Å for S. No displacement here counts as a value, and each may be far off, since they rest on the longest waves, which the interpolation makes too soft.", "The zero-point energy is 29.1 meV per atom, and the vibrational free energy, with it, is −36 meV per atom at 298 K, −184 at 600 K and −439 at 1000 K. At 298 K the entropy is 38.0 and the heat capacity at constant volume 23.5 J/(K·mol of atoms), which is 94% of 3R. These leave out anharmonicity and thermal expansion.", "Along (ζ, 0, 0), ζ = 0: 0 (×3), 19, 30, 33, 34, 36, 42, 45, 46 (×2), 51, 52, 56, 59, 64, 75, 77, 79, 84, 88, 100, 105, 107, 116, 120, 134, 173, 180, 181, 182, 190, 192, 193, 200, 205, 205, 207, 210, 217, 217, 222, 226, 230, 231, 241, 244, 244, 246, 250, 261, 267, 273, 273, 280, 285, 287, 298, 305; ζ = 1/4*: 7, 13, 18, 18, 29, 33, 35, 36, 41, 43, 46 (×2), 51, 52, 54, 56, 67, 76, 76, 80, 84, 88, 101, 106, 107, 117, 119, 131, 174, 180, 180, 181, 191, 192, 192, 201, 204, 205, 207, 210, 217 (×2), 223, 226, 230, 231, 243, 243, 245 (×2), 252, 261, 267, 270, 273, 277, 288, 288, 299, 304; ζ = 1/2: 14 (×2), 22 (×2), 33 (×2), 34 (×2), 40 (×2), 46 (×2), 52 (×2), 53 (×2), 73 (×2), 79 (×2), 86 (×2), 103 (×2), 112 (×2), 125 (×2), 177 (×2), 180 (×2), 191 (×2), 197 (×2), 203 (×2), 209 (×2), 217 (×2), 225 (×2), 230 (×2), 243 (×2), 246 (×2), 257 (×2), 267 (×2), 274 (×2), 290 (×2), 301 (×2).", "Along (0, ζ, 0), ζ = 0: 0 (×3), 19, 29, 33, 34, 36, 42, 45, 46, 50, 51, 52, 56, 59, 61, 75, 77, 79, 84, 88, 100, 107, 116, 120, 134, 173, 180, 181, 182, 190, 190, 192, 193, 200, 202, 205, 205, 213, 217, 222 (×2), 226, 230, 231, 242, 244, 244, 246, 261, 267, 269, 273, 273, 280, 281, 287, 290, 305; ζ = 1/4*: 22, 28, 30, 35, 37, 47, 53, 54, 55, 57, 63, 66, 67, 68, 68, 72, 72, 78, 84, 88, 91, 94, 96, 97, 138, 142, 167, 169, 171, 173, 174, 181, 191, 194, 200, 203, 210, 211, 215, 217, 219, 222, 222, 228, 228, 230, 235, 236, 237, 240, 245, 246, 261, 263, 268, 275, 278, 278, 280, 287; ζ = 1/2: 42 (×2), 45 (×2), 48 (×2), 52 (×2), 56 (×2), 56 (×2), 59 (×2), 62 (×2), 83 (×2), 90 (×2), 102 (×2), 106 (×2), 137 (×2), 139 (×2), 162 (×2), 175 (×2), 190 (×2), 193 (×2), 211 (×2), 219 (×2), 222 (×2), 224 (×2), 227 (×2), 232 (×2), 243 (×2), 244 (×2), 260 (×2), 273 (×2), 277 (×2), 282 (×2).", "Along (0, 0, ζ), ζ = 0: 0 (×3), 19, 29, 33, 34, 36, 42, 45, 46 (×2), 51, 52, 59, 61, 61, 75, 77, 84, 88, 94, 100, 105, 107, 120, 134, 173, 173, 180, 181, 182, 190, 192, 193, 200, 205, 205, 210, 217, 217, 221, 222, 226, 230, 231, 234, 242, 244, 246, 261, 267, 273, 273, 274, 280, 281, 287, 290, 305; ζ = 1/4*: 14, 16, 23 (×2), 33, 33, 35, 37, 37, 43, 44, 45, 53, 53, 55, 61, 64, 64, 75, 84, 91 (×2), 105, 107, 109, 118, 142, 167, 173, 178, 180, 183, 193, 193, 196, 197, 198, 210, 211, 212, 219, 219, 223, 229, 230, 230, 236, 241, 245, 246, 261, 267, 271, 271, 274, 280, 282, 286, 293, 303; ζ = 1/2: 25 (×2), 27 (×2), 34 (×2), 39 (×2), 41 (×2), 42 (×2), 51 (×2), 54 (×2), 63 (×2), 78 (×2), 90 (×2), 110 (×2), 113 (×2), 156 (×2), 176 (×2), 181 (×2), 192 (×2), 194 (×2), 202 (×2), 213 (×2), 221 (×2), 228 (×2), 228 (×2), 238 (×2), 247 (×2), 264 (×2), 269 (×2), 277 (×2), 285 (×2), 298 (×2)."], "on_the_method": {"caveats": ["Stability: no mode is imaginary at the wavevectors that were calculated. Between them the interpolation dips to 11i cm⁻¹ in a few modes, which is probably its own error."]}}, "run_times": {"this_calculation": ["r²SCAN+rVV10 single point (20 atoms, 48 k-points): 83 s on 4 vCPUs (Intel Xeon).", "r²SCAN+rVV10 single point, 91 runs: from 20 s (20 atoms, 72 k-points) to 34 min (160 atoms, 9 k-points) on 16 vCPUs, summing to 8.4 h.", "r²SCAN DFPT permittivity and Born charges with their ground state (20 atoms, 32 k-points, 160-point k-mesh for the field's response in a reduced basis): 20 min on 16 vCPUs (Intel Xeon).", "phonopy, phonon spectrum and thermal properties from given force constants (20 atoms): 4 s on 4 vCPUs (AMD EPYC).", "phonopy, phonon dispersion from given force constants (20 atoms): 2 s on 4 vCPUs (AMD EPYC).", "Together these used 140 vCPU-hours."]}}